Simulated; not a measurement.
{"series": "recombinative desorption, as the cover of the other sites changes (reaction: H* + H* → H₂(g); crystal: Si; face: (001)-2×1; at facing atoms of two dimer rows (Si–H and Si–H))", "what_changes": "the cover of the other sites", "about": "These values are gathered from the members' own records, and the series may have further members that aren't given here. A pair of members is compared in the methods that have both. The methods disagree on it if two put it in opposite orders, each by more than any stated margin, and it's otherwise too close to tell if one is within that margin. Signs are counted likewise. A percentage is null where the mean size is within the margin. Agreement between methods doesn't show that they're right.", "quantities": [{"quantity": "the barrier from the lowest earlier minimum on the surface to the saddle, in eV", "methods_and_checks": ["Plane-wave PAW DFT on slabs in the DFT code, with no zero-point terms. A learned potential proposed the structures, r²SCAN+rVV10 converged them, and any other method is a single point on those. This sort of step missed our check against measurements. Against 6 measured barriers to the desorption of H₂ from Si, Ge and diamond, and of HCl and HBr from Ge, with zero-point terms added and the lowest of our mechanisms for each, r²SCAN+rVV10 was off by 0.33 eV on average (15% of their mean size), and too high in 4. On the same structures the error was 0.34 eV (15%) in HSE06-D3(BJ), 0.43 eV (19%) in rev-vdW-DF2, 0.49 eV (21%) in RPBE. Of 8 differences over 0.3 eV between those cases, r²SCAN+rVV10 had the right sign in 8, and was off by 0.63 eV (39%) on average. Most of the references rest on desorption peaks with an assumed prefactor, and are uncertain by about 15%. The largest misses, on diamond, are each for one mechanism. RPBE has no dispersion term, so can put a state that dispersion binds, as it does a large adsorbed molecule, far too high. The methods' agreement is therefore also counted without it."], "members": [{"member": "H", "r²SCAN+rVV10": 2.63, "HSE06-D3(BJ)": 2.63, "rev-vdW-DF2": 2.35, "RPBE": 2.43}, {"member": "none", "note": "Its own record lists a doubt. In one of its states a bare dimer is flat, and the methods disagree on what that costs.", "r²SCAN+rVV10": 2.55, "HSE06-D3(BJ)": 2.54, "rev-vdW-DF2": 2.27, "RPBE": 2.35}], "agreement": {"margin": 0.03, "all methods but RPBE": {"on_each_member's_sign": {"agree": 2, "disagree": 0}, "on_each_pair's_order": {"agree": 1, "disagree": 0}}, "all methods": {"on_each_member's_sign": {"agree": 2, "disagree": 0}, "on_each_pair's_order": {"agree": 1, "disagree": 0}}, "HSE06-D3(BJ) against r²SCAN+rVV10": {"on_each_member's_sign": {"agree": 2, "disagree": 0}, "on_each_pair's_order": {"agree": 1, "disagree": 0}, "mean_difference": -0.005, "mean_absolute_difference_as_percent_of_the_mean_size": 0.2, "mean_absolute_difference_in_changes_between_members_as_percent_of_their_mean_size": 12.5}, "rev-vdW-DF2 against r²SCAN+rVV10": {"on_each_member's_sign": {"agree": 2, "disagree": 0}, "on_each_pair's_order": {"agree": 1, "disagree": 0}, "mean_difference": -0.28, "mean_absolute_difference_as_percent_of_the_mean_size": 10.8, "mean_absolute_difference_in_changes_between_members_as_percent_of_their_mean_size": 0.0}, "RPBE against r²SCAN+rVV10": {"on_each_member's_sign": {"agree": 2, "disagree": 0}, "on_each_pair's_order": {"agree": 1, "disagree": 0}, "mean_difference": -0.2, "mean_absolute_difference_as_percent_of_the_mean_size": 7.7, "mean_absolute_difference_in_changes_between_members_as_percent_of_their_mean_size": 0.0}}}, {"quantity": "the largest rise on the whole way from the reactants to the products, any desorption included, in eV", "methods_and_checks": ["Plane-wave PAW DFT on slabs in the DFT code, with no zero-point terms. A learned potential proposed the structures, r²SCAN+rVV10 converged them, and any other method is a single point on those. This sort of step missed our check against measurements. Against 6 measured barriers to the desorption of H₂ from Si, Ge and diamond, and of HCl and HBr from Ge, with zero-point terms added and the lowest of our mechanisms for each, r²SCAN+rVV10 was off by 0.33 eV on average (15% of their mean size), and too high in 4. On the same structures the error was 0.34 eV (15%) in HSE06-D3(BJ), 0.43 eV (19%) in rev-vdW-DF2, 0.49 eV (21%) in RPBE. Of 8 differences over 0.3 eV between those cases, r²SCAN+rVV10 had the right sign in 8, and was off by 0.63 eV (39%) on average. Most of the references rest on desorption peaks with an assumed prefactor, and are uncertain by about 15%. The largest misses, on diamond, are each for one mechanism. RPBE has no dispersion term, so can put a state that dispersion binds, as it does a large adsorbed molecule, far too high. The methods' agreement is therefore also counted without it."], "members": [{"member": "H", "r²SCAN+rVV10": 2.63, "HSE06-D3(BJ)": 2.63, "rev-vdW-DF2": 2.35, "RPBE": 2.43}, {"member": "none", "note": "Its own record lists a doubt. In one of its states a bare dimer is flat, and the methods disagree on what that costs.", "r²SCAN+rVV10": 2.55, "HSE06-D3(BJ)": 2.54, "rev-vdW-DF2": 2.27, "RPBE": 2.35}], "agreement": {"margin": 0.03, "all methods but RPBE": {"on_each_member's_sign": {"agree": 2, "disagree": 0}, "on_each_pair's_order": {"agree": 1, "disagree": 0}}, "all methods": {"on_each_member's_sign": {"agree": 2, "disagree": 0}, "on_each_pair's_order": {"agree": 1, "disagree": 0}}, "HSE06-D3(BJ) against r²SCAN+rVV10": {"on_each_member's_sign": {"agree": 2, "disagree": 0}, "on_each_pair's_order": {"agree": 1, "disagree": 0}, "mean_difference": -0.005, "mean_absolute_difference_as_percent_of_the_mean_size": 0.2, "mean_absolute_difference_in_changes_between_members_as_percent_of_their_mean_size": 12.5}, "rev-vdW-DF2 against r²SCAN+rVV10": {"on_each_member's_sign": {"agree": 2, "disagree": 0}, "on_each_pair's_order": {"agree": 1, "disagree": 0}, "mean_difference": -0.28, "mean_absolute_difference_as_percent_of_the_mean_size": 10.8, "mean_absolute_difference_in_changes_between_members_as_percent_of_their_mean_size": 0.0}, "RPBE against r²SCAN+rVV10": {"on_each_member's_sign": {"agree": 2, "disagree": 0}, "on_each_pair's_order": {"agree": 1, "disagree": 0}, "mean_difference": -0.2, "mean_absolute_difference_as_percent_of_the_mean_size": 7.7, "mean_absolute_difference_in_changes_between_members_as_percent_of_their_mean_size": 0.0}}}, {"quantity": "the reaction energy, in eV", "methods_and_checks": ["Plane-wave PAW DFT on slabs in the DFT code, with no zero-point terms. A learned potential proposed the structures, r²SCAN+rVV10 converged them, and any other method is a single point on those. This sort of step missed our check against measurements. Against 6 measured barriers to the desorption of H₂ from Si, Ge and diamond, and of HCl and HBr from Ge, with zero-point terms added and the lowest of our mechanisms for each, r²SCAN+rVV10 was off by 0.33 eV on average (15% of their mean size), and too high in 4. On the same structures the error was 0.34 eV (15%) in HSE06-D3(BJ), 0.43 eV (19%) in rev-vdW-DF2, 0.49 eV (21%) in RPBE. Of 8 differences over 0.3 eV between those cases, r²SCAN+rVV10 had the right sign in 8, and was off by 0.63 eV (39%) on average. Most of the references rest on desorption peaks with an assumed prefactor, and are uncertain by about 15%. The largest misses, on diamond, are each for one mechanism. RPBE has no dispersion term, so can put a state that dispersion binds, as it does a large adsorbed molecule, far too high. The methods' agreement is therefore also counted without it."], "members": [{"member": "H", "r²SCAN+rVV10": 2.34, "HSE06-D3(BJ)": 2.36, "rev-vdW-DF2": 2.3, "RPBE": 2.14}, {"member": "none", "note": "Its own record lists a doubt. In one of its states a bare dimer is flat, and the methods disagree on what that costs.", "r²SCAN+rVV10": 1.91, "HSE06-D3(BJ)": 1.79, "rev-vdW-DF2": 1.43, "RPBE": 1.29}], "agreement": {"margin": 0.03, "all methods but RPBE": {"on_each_member's_sign": {"agree": 2, "disagree": 0}, "on_each_pair's_order": {"agree": 1, "disagree": 0}}, "all methods": {"on_each_member's_sign": {"agree": 2, "disagree": 0}, "on_each_pair's_order": {"agree": 1, "disagree": 0}}, "HSE06-D3(BJ) against r²SCAN+rVV10": {"on_each_member's_sign": {"agree": 2, "disagree": 0}, "on_each_pair's_order": {"agree": 1, "disagree": 0}, "mean_difference": -0.05, "mean_absolute_difference_as_percent_of_the_mean_size": 3.3, "mean_absolute_difference_in_changes_between_members_as_percent_of_their_mean_size": 32.6}, "rev-vdW-DF2 against r²SCAN+rVV10": {"on_each_member's_sign": {"agree": 2, "disagree": 0}, "on_each_pair's_order": {"agree": 1, "disagree": 0}, "mean_difference": -0.26, "mean_absolute_difference_as_percent_of_the_mean_size": 12.2, "mean_absolute_difference_in_changes_between_members_as_percent_of_their_mean_size": 102.3}, "RPBE against r²SCAN+rVV10": {"on_each_member's_sign": {"agree": 2, "disagree": 0}, "on_each_pair's_order": {"agree": 1, "disagree": 0}, "mean_difference": -0.41, "mean_absolute_difference_as_percent_of_the_mean_size": 19.3, "mean_absolute_difference_in_changes_between_members_as_percent_of_their_mean_size": 97.7}}}]}